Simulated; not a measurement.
{"formula": "Pt2Cu2Au3", "space_group": "P-1", "property": "plasma frequency and Fermi velocity", "method": {"name": "r²SCAN", "program": "The DFT code and BoltzTraP2 26.3.1", "known_error": "In our tests on 28 metals, its plasma frequencies missed the measured ones by 13% in the median and were mostly too high, most of all in the magnets Fe and FeSn, at 1.7 and 2.6 times the measured."}, "notes": ["BoltzTraP2 interpolated the bands from 3121 irreducible k-points. The sums over the Fermi surface are at 300 K, without spin–orbit coupling. The plasma frequency is Drude's, unscreened. All electrons are taken to have one mean free path λ, which isn't calculated. Correlations that make electrons heavier are left out."], "structure": {"cell": {"a": 4.781, "b": 4.825, "c": 4.858, "alpha": 98.63, "beta": 99.35, "gamma": 99.63}, "sites": [["Pt", "2i", 0.2814, 0.1459, 0.5647], ["Cu", "2i", 0.1487, 0.5827, 0.3004], ["Au", "1a", 0, 0, 0], ["Au", "2i", 0.4137, 0.7011, 0.8512]], "relaxed_in": "r²SCAN", "starting_structure": "a calculated one from the Alexandria database"}, "values": {"plasma_frequency_eV": 5.49, "rms_fermi_velocity_1e5_m_per_s": 7.37, "resistivity_times_mean_free_path_1e-16_ohm_m2": 12.8, "lowest_plasma_frequency_eV": 5.13, "highest_plasma_frequency_eV": 5.67, "resistivity_times_mean_free_path_along_best_axis_1e-16_ohm_m2": 11.9, "resistivity_times_mean_free_path_along_worst_axis_1e-16_ohm_m2": 14.0}, "ground_state": {"method": "r²SCAN", "program": "dft", "energy_above_hull_meV_per_atom": 79, "magnetic_order": "none"}, "notes_on_the_results": {"notes": ["The plasma frequency is 5.67 eV at 21° from the normal to the ac plane, 5.63 at 19° from [01−1] and 5.13 at 5° from a, with a root mean square of 5.49. On their own k-mesh, these sums have 0.32 states per eV and atom at the Fermi level.", "The resistivity times λ is 11.9 × 10⁻¹⁶ Ω m² at 22° from [011], 12.5 at 16° from [01−1] and 14.0 at 5° from a, with a harmonic mean of 12.8."]}, "run_times": {"this_property": ["r²SCAN single point with band energies, 7 runs (7 atoms, 490 k-points): from 13 s (bands at 320 k-points) to 25 s (bands at 1,040 k-points) on 16 vCPUs (AMD EPYC), summing to 2.1 min.", "BoltzTraP2, band interpolation and Boltzmann transport, 3 runs (7 atoms, 6 bands): from 11 s (406 irreducible k-points) to 47 s (3,121 irreducible k-points) on 4 vCPUs (Intel Xeon), summing to 71 s.", "Together these used 39 vCPU-minutes."]}}